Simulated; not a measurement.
{"material": "amorphous Si₉₁H₉ at 2.364 g/cm³", "nominal_atomic_percent": {"H": 9.0, "Si": 91.0}, "how_its_cells_were_made": "Learned potentials (NEPs) cooled 6 melts of about 110 atoms (starting temperature 2000 to 2100 K) at 4.4 to 280 K/ps, at the stated density. Of several coolings of each, the amorphous one of lowest energy was annealed by the learned potential PET-MAD. The amorphous ones were 5 from NEP89 and 1 from the NEP fitted to PBEsol. VASP, in r²SCAN+rVV10 without spin, then relaxed each glass's atoms at 0 K. Springs hindered gas molecules from forming while it was hot. The density is an input. So fast a quench leaves far more dangling bonds than a real film has, and the composition may really crystallise or unmix.", "cell": "Number 4 of 6. One cell's values scatter about the glass's.", "atoms_in_the_cell": {"H": 10, "Si": 100}, "structure": {"method": "A learned potential's quench, last relaxed in r²SCAN+rVV10 by our DFT code.", "cubic_cell_side_angstrom": 12.557, "positions_angstrom": {"H": [[10.77, 4.78, 4.39], [6.97, 5.58, 11.19], [1.54, 12.42, 4.95], [7.98, 6.01, 5.34], [8.17, 12.49, 1.58], [8.2, 2.91, 5.55], [8.35, 0.17, 3.86], [10.08, 1.15, 3.69], [2.8, 11.3, 2.82], [10.35, 1.94, 5.89]], "Si": [[1.38, 5.22, 8.02], [5.68, 11.12, 3.99], [3.63, 0.77, 10.71], [12.15, 10.08, 1.02], [1.76, 10.03, 10.11], [2.46, 0.61, 5.96], [0.07, 0.33, 2.6], [0.36, 1.58, 9.5], [5.53, 7.63, 4.39], [0.85, 8.04, 10.82], [7.4, 2.3, 2.34], [12.09, 11.47, 7.17], [5.55, 4.16, 5.2], [3.14, 5.3, 2.67], [6.93, 5.78, 4.3], [11.22, 4.02, 3.16], [5.96, 0.8, 1.22], [8.56, 10.65, 11.93], [0.26, 7.21, 5.46], [5.38, 11.9, 7.54], [3.31, 4.49, 4.81], [3.3, 3.4, 1.31], [3.71, 5.68, 11.15], [2.15, 6.86, 12.31], [9.93, 4.87, 1.31], [2.86, 4.24, 9.52], [7.46, 9.59, 1.12], [4.59, 7.18, 2.31], [8.91, 9.48, 2.93], [8.99, 3.38, 12.24], [0.97, 9.37, 4.66], [0.76, 5.39, 2.76], [2.03, 2.49, 10.79], [3.01, 8.43, 1.25], [2.61, 12.08, 12.43], [7.1, 9.36, 4.48], [6.17, 4.56, 7.39], [5.72, 11.06, 1.63], [11.01, 6.21, 12.37], [4.01, 7.63, 6.22], [2.26, 6.09, 6.07], [4.73, 3.16, 8.64], [6.01, 3.07, 10.59], [0.55, 0.96, 7.27], [9.47, 12.14, 0.95], [1.13, 3.16, 0.29], [4.0, 10.25, 0.2], [7.0, 8.67, 8.24], [9.83, 7.34, 3.08], [11.52, 10.58, 5.03], [8.07, 9.79, 6.54], [4.8, 7.35, 10.07], [2.38, 0.02, 2.15], [7.58, 12.07, 6.85], [12.21, 7.37, 3.07], [7.19, 11.85, 10.45], [0.56, 11.33, 11.78], [8.14, 3.91, 10.12], [5.94, 2.15, 4.16], [9.97, 9.49, 10.49], [4.09, 11.44, 5.67], [0.53, 5.4, 0.47], [11.31, 3.21, 9.23], [10.35, 6.95, 5.31], [9.12, 5.82, 9.1], [5.86, 0.95, 11.45], [11.59, 0.06, 10.59], [4.05, 1.65, 2.68], [7.94, 5.91, 2.17], [11.45, 8.48, 12.01], [8.43, 7.88, 9.86], [7.13, 0.25, 4.71], [10.19, 1.26, 12.09], [6.58, 7.43, 1.01], [11.78, 1.88, 1.09], [11.79, 2.31, 5.98], [1.15, 9.95, 7.86], [5.51, 6.9, 7.88], [5.78, 10.42, 9.23], [0.21, 2.27, 3.9], [10.26, 9.05, 6.28], [2.77, 9.63, 6.19], [9.93, 5.34, 6.95], [12.12, 8.26, 7.5], [2.48, 2.38, 4.46], [11.05, 5.3, 10.25], [6.76, 7.06, 11.29], [7.05, 4.06, 0.91], [11.96, 4.21, 7.25], [0.02, 6.69, 9.17], [4.95, 4.14, 12.38], [8.69, 0.12, 8.79], [4.07, 9.55, 10.52], [9.81, 2.2, 2.66], [8.34, 3.62, 6.87], [10.56, 11.27, 8.99], [1.11, 9.04, 2.38], [10.83, 11.15, 2.69], [9.17, 2.4, 8.7], [3.91, 0.96, 8.3]]}}, "density": {"method": "It's an input.", "g_per_cm3": 2.36}, "pressure": {"method": "The static pressure at that density, in r²SCAN+rVV10 by our DFT code.", "known_error": "It was within 1.5 GPa of VASP's in 19 films. It depends on the quench, and isn't a prediction of a deposited film's stress.", "gpa": 3.0}, "thermal_conductivity": {"method": "Calculated by the harmonic theory of Allen and Feldman, in r²SCAN+rVV10 without spin, by our plane-wave PAW DFT code. That relaxed the cell's atoms again at its volume, to 0.003 eV/Å, and found its force constants by perturbation theory, at 500 eV and the k-point (¼, ¼, ¼). They were interpolated to 4×4×4 wavevectors. The long-ranged forces of the Born charges are left out in this cell, where the filled and empty levels at that k-point, which may be a defect's, lie within 0.5 eV, and the levels there are smeared by 0.05 eV. A mode's diffusivity sums its couplings to the others by the heat flux, and we gave that sum's delta function a Gaussian's standard deviation of 1.1 meV, which is four spacings of the lower half of the modes. The modes have Bose–Einstein statistics, and the structure is frozen at every temperature. Anharmonicity, the long free paths of sound waves, any electrons' heat and a film's interfaces are left out.", "known_error": "It failed its check, and can read far too low. For 17 films of silicon nitride, silicon and carbon at room temperature, it gave a median 0.7 of the measured value, and 0.4 to 1.0 for eight in ten. It told them apart no better than one constant does. Hydrogenated silicon came out at a third of the measured value, and a bulk diamond-like carbon at under a tenth. Three carbon films read 0.8 to 1.5 at room temperature, and 0.4 to 0.9 at 100 K.", "cautions": ["Some of these results are doubtful; see the notes after them."], "at_300_k_w_per_m_k": 0.712, "along_x_y_and_z_at_300_k_w_per_m_k": [0.748, 0.712, 0.676], "by_temperature_w_per_m_k": {"100 K": 0.433, "150 K": 0.564, "200 K": 0.639, "250 K": 0.684, "300 K": 0.712, "400 K": 0.744, "500 K": 0.76, "600 K": 0.769}, "notes_on_the_results": {"cautions": ["In this cell, halving or doubling the Gaussian changes the value at 100 K by 14%."]}}, "run_times": ["r²SCAN+rVV10 relaxation, perturbation theory and Allen–Feldman sums in our DFT code (110 atoms): 1,573 s on 16 vCPUs (AMD EPYC)."]}